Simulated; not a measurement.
{"formula": "MnAu8Al2", "space_group": "P-1", "property": "plasma frequency and Fermi velocity", "method": {"name": "r²SCAN", "program": "The DFT code and BoltzTraP2 26.3.1", "known_error": "In our tests on 28 metals, its plasma frequencies missed the measured ones by 13% in the median and were mostly too high, most of all in the magnets Fe and FeSn, at 1.7 and 2.6 times the measured."}, "notes": ["BoltzTraP2 interpolated the bands from 1598 irreducible k-points. The sums over the Fermi surface are at 300 K, without spin–orbit coupling. The plasma frequency is Drude's, unscreened. All electrons are taken to have one mean free path λ, which isn't calculated. Correlations that make electrons heavier are left out.", "These are the figures of the magnetic order that is given, and can change much with that order.", "The remaining notes are on the crystal's structure and ground state.", "r²SCAN can give a metal moments that are too large, or that the real one lacks, and can choose the wrong order."], "caution": "The crystal's structure or ground state is in some doubt; see the notes after the results.", "structure": {"cell": {"a": 4.869, "b": 6.018, "c": 7.426, "alpha": 108.91, "beta": 106.73, "gamma": 97.99}, "sites": [["Mn", "1a", 0, 0, 0], ["Au", "2i", 0.1813, 0.9608, 0.3788], ["Au", "2i", 0.2154, 0.447, 0.3392], ["Au", "2i", 0.2956, 0.6431, 0.0429], ["Au", "2i", 0.3723, 0.8608, 0.7642], ["Al", "2i", 0.2637, 0.3762, 0.679]], "relaxed_in": "r²SCAN", "starting_structure": "a calculated one from the Alexandria database"}, "values": {"plasma_frequency_eV": 5.49, "rms_fermi_velocity_1e5_m_per_s": 8.79, "resistivity_times_mean_free_path_1e-16_ohm_m2": 15.5, "lowest_plasma_frequency_eV": 5.04, "highest_plasma_frequency_eV": 5.78, "resistivity_times_mean_free_path_along_best_axis_1e-16_ohm_m2": 13.9, "resistivity_times_mean_free_path_along_worst_axis_1e-16_ohm_m2": 18.0, "spin_polarisation_of_current_percent": 5}, "ground_state": {"method": "r²SCAN", "program": "dft", "energy_above_hull_meV_per_atom": 25, "magnetic_order": "ferromagnetic", "kind_of_order_is_decided_in_this_method": false}, "notes_on_the_results": {"notes": ["The plasma frequency is 5.78 eV at 14° from [110], 5.61 at 8° from [1−10] and 5.04 at 14° from the normal to the ab plane, with a root mean square of 5.49.", "The resistivity times λ is 13.9 × 10⁻¹⁶ Ω m² at 23° from [110], 15.0 at 9° from [1−10] and 18.0 at 12° from the normal to the ab plane, with a harmonic mean of 15.5.", "The mean plasma frequency is 3.98 eV for the majority spin and 3.78 eV for the minority spin, which add in squares. In these sums the two spins have 0.12 and 0.14 states per eV and atom, with root-mean-square velocities of 9.28 and 8.34 × 10⁵ m/s. With one relaxation time, the current's spin polarisation is 5%, in favour of the majority spin.", "The remaining notes are on the crystal's structure and ground state.", "The magnetic order is undecided, since the lowest states are too close to rank with confidence."]}, "run_times": {"this_property": ["r²SCAN single point with band energies, 9 runs (11 atoms, 560 k-points, spin-polarised): from 52 s (bands at 212 k-points) to 86 s (bands at 399 k-points) on 16 vCPUs (AMD EPYC), summing to 10 min.", "BoltzTraP2, band interpolation and Boltzmann transport, 3 runs (11 atoms): from 15 s (9 bands, 212 irreducible k-points) to 25 s (10 bands, 1,598 irreducible k-points) on 4 vCPUs (AMD EPYC), summing to 57 s.", "Together these used 2.8 vCPU-hours."]}}